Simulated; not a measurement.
{"material": "amorphous SiO₂/largely crystalline HfO₂ with an oxide layer of 50% Ge and 50% Pm", "family": "dipole layers between amorphous silica and largely crystalline hafnia", "design": {"dopant": "Pm", "codopant": "Ge", "share": 50}, "added_cations_1e14_per_cm2": {"Ge": 3.63, "Pm": 3.63}, "method": "Learned potentials made this structure. NEP89 quenched the two films, and PET-MAD relaxed them, and then, with every mass set to 25 u, melted the middle of the stack at 5000 K, held it at 3200 K for 4.5 ps, cooled it to 1400 K in 9 ps and then to 100 K, and relaxed it. r²SCAN in our DFT code at 500 eV (PAW, Γ point, dipole correction) then relaxed it for up to 12 steps, towards 0.12 eV/Å. Atoms tagged 0 stayed where the potentials put them, and those tagged 2 moved as one body. The undoped stacks' and crystalline oxides' values were calculated beforehand in our DFT code, with the same PAW files. A threshold shift is the vacuum step of a blank, which is the same stack with a layer of HfO₂, less this stack's. The learned potential is poor for open 4f shells, so it melted La in place of Pm, and only the DFT relaxation tells the two apart. There Pm is trivalent, with its 4f electrons held in the core, so their levels are left out of the gap.", "check_against_measurements": "This method missed its check: for six elements, differences between mean shifts were 0.32 V off, where 0.25 was allowed and predicting no change gives 0.44. That supports a large change's direction, and not its size. The other quantities are unchecked. No measured shift was compared for Ge. No measured shift was compared for Pm.", "limits": "There is no silicon channel, gate metal or fixed charge, and the layer was put at the interface by hand. The potentials have no explicit long-range electrostatics. PET-MAD's energies favour large dipoles more than r²SCAN's do, so it probably exaggerates differences between layers. The slab's free faces can set its gap. The melt's height is fixed by an assumed volume for each oxide, which the added thickness mostly repeats.", "note": "This is one small glass. Its step scatters from glass to glass by 0.6 to 1.2 V, depending on the layer, so only the mean of many is a prediction. A state's shares are as our DFT code divides it among the atoms, and another division would give other shares.", "caution": "Some of these results are doubtful; see the notes after them.", "zero_of_the_shifts": "The blank only adds HfO₂ to HfO₂, which should shift nothing, yet its vacuum step lies 0.26 ± 0.05 V from that of the stack with no layer, for an unknown cause. So the zero of these shifts is unsure by about that much, and those from the blank were mostly more negative than the measured ones. This layer's mean shift is negative from the blank and positive from the stack with no layer, so the calculation doesn't show which way it moves a threshold.", "threshold_shift_of_all_cells_V": {"mean": -0.233, "standard_error": 0.072, "cells": 126, "mean_from_the_stack_with_no_layer": 0.036}, "r2SCAN": {"vacuum_step_hafnia_less_silica_eV": -1.778, "slab_gap_eV": 4.197, "highest_filled_state_shares": {"Si": 0.01, "O": 0.94, "Hf": 0.03, "Pm": 0.01, "Ge": 0.01}, "lowest_empty_state_shares": {"Si": 0.02, "O": 0.58, "Hf": 0.17, "Pm": 0.09, "Ge": 0.14}, "threshold_shift_V": 0.382, "largest_force_left_eV_per_angstrom": 0.069, "dopants": {"Ge": {"effective_coordination_number": 3.9, "oxygen_bond_angstrom": 1.758, "share_of_its_oxygens_on_Si": 0.31, "share_of_its_oxygens_on_Hf": 0.23}, "Pm": {"effective_coordination_number": 4.91, "oxygen_bond_angstrom": 2.337, "share_of_its_oxygens_on_Si": 0.3, "share_of_its_oxygens_on_Hf": 0.55}}, "Si_O_Si_bridges": 43, "oxygens_on_one_Si": 10, "O_O_bonds": 0}, "structure_from_the_learned_potentials": {"cell_angstrom": [10.5, 10.5, 29.0], "elements": "Si O O Si O O O O O O O O O O Si O O O O Si O Si O Si O O O Si O O Si O Si Si O O O O O Si O O Si Si Si Si Si O O O O O O Si Si O O O Si Si Si Si O O O O O O Si Si O O O O Hf O O Hf Hf O O Hf O O O O O Hf Hf O O Hf Hf O O Hf O O O O O Hf O O O Hf Hf Hf O O Hf O O O Hf O O O O O O O O Hf O Hf Hf Hf Hf O O O O O O O O Hf Hf Hf Hf O O O Pm O O O O Ge O O Ge O O Pm O Ge Ge O O O O O Pm Pm", "tags": "1001111100110100100000001010110110011001000101000001100100111100111110012212212222211111122211212111212122211212122211221122112121112212122211111111111111111111111111", "positions_angstrom": [[5.502, 5.619, 9.762], [6.033, 1.217, 6.185], [3.886, 8.082, 8.501], [4.319, 9.171, 14.32], [1.217, 1.711, 11.874], [9.831, 7.685, 10.709], [10.326, 10.325, 9.68], [6.355, 4.31, 10.262], [4.447, 2.524, 7.911], [1.002, 2.716, 5.148], [3.009, 3.516, 12.126], [6.527, 0.866, 11.756], [8.086, 0.843, 7.871], [1.566, 8.13, 9.682], [3.244, 1.565, 8.441], [6.092, 9.52, 7.717], [0.354, 5.655, 12.234], [9.304, 9.105, 7.92], [6.905, 5.936, 5.913], [1.547, 9.244, 5.752], [5.449, 5.414, 8.164], [9.769, 4.477, 8.381], [0.288, 3.91, 7.28], [2.596, 6.413, 5.875], [7.536, 1.696, 14.026], [10.462, 9.365, 5.473], [6.157, 7.008, 10.12], [6.982, 0.121, 6.887], [4.705, 10.103, 15.58], [4.947, 7.705, 14.574], [2.14, 1.703, 5.763], [8.512, 5.537, 11.048], [1.292, 9.62, 14.825], [4.805, 9.402, 8.688], [7.857, 9.764, 5.819], [8.816, 3.525, 9.314], [0.793, 9.57, 11.845], [8.753, 5.523, 7.69], [1.642, 5.239, 5.277], [2.703, 2.112, 11.435], [5.622, 3.816, 6.012], [9.032, 7.354, 5.856], [8.516, 5.862, 6.126], [7.817, 1.588, 12.475], [4.952, 2.414, 6.361], [0.284, 0.518, 12.414], [9.152, 8.893, 6.284], [4.192, 6.049, 5.855], [2.104, 0.169, 5.211], [2.278, 7.878, 5.17], [9.487, 4.816, 5.265], [2.744, 2.13, 9.836], [7.847, 9.762, 10.044], [5.515, 5.344, 6.528], [2.284, 7.912, 8.252], [5.096, 9.709, 10.299], [2.138, 6.531, 7.43], [2.01, 1.713, 7.399], [8.836, 10.266, 8.93], [0.369, 8.949, 10.406], [10.085, 6.024, 10.894], [7.911, 4.071, 10.587], [3.814, 0.082, 8.279], [1.738, 9.137, 7.355], [0.126, 5.344, 9.509], [9.252, 0.879, 12.143], [4.052, 5.52, 10.588], [3.836, 1.05, 11.879], [5.114, 0.108, 11.662], [0.465, 4.179, 5.69], [3.65, 2.209, 5.413], [5.04, 9.548, 12.898], [7.325, 10.009, 23.786], [2.077, 2.998, 23.803], [7.296, 8.376, 19.714], [2.078, 10.003, 23.791], [4.521, 6.495, 23.852], [2.381, 8.363, 19.546], [5.95, 2.998, 22.312], [9.765, 3.002, 23.849], [7.325, 3.006, 23.779], [0.705, 10.004, 22.319], [9.766, 6.505, 23.843], [9.926, 6.002, 16.614], [6.09, 8.489, 18.04], [8.936, 7.642, 18.868], [1.343, 4.719, 18.31], [4.858, 2.825, 18.208], [7.091, 4.725, 19.307], [2.077, 6.505, 23.802], [4.521, 2.993, 23.847], [0.707, 3.004, 22.328], [2.676, 4.852, 19.81], [8.504, 10.039, 19.674], [10.09, 4.753, 22.034], [4.721, 9.878, 17.555], [2.114, 8.251, 21.839], [1.049, 9.986, 20.181], [6.054, 9.98, 20.264], [3.504, 2.179, 16.937], [7.362, 8.252, 21.834], [10.425, 6.406, 18.534], [10.088, 8.254, 22.028], [3.601, 8.186, 17.669], [2.116, 4.756, 21.846], [8.62, 8.253, 23.416], [3.369, 1.246, 23.424], [7.242, 1.094, 19.724], [2.863, 5.912, 13.559], [7.363, 4.761, 21.83], [2.194, 1.24, 19.802], [4.52, 9.996, 23.85], [1.082, 6.476, 20.234], [9.766, 10.003, 23.842], [8.616, 1.253, 23.413], [7.36, 1.254, 21.828], [3.451, 2.84, 19.746], [6.327, 6.509, 20.044], [10.089, 1.256, 22.029], [4.834, 1.246, 22.028], [3.565, 6.705, 19.677], [1.774, 3.271, 14.705], [4.839, 4.749, 22.037], [3.369, 8.245, 23.425], [6.277, 2.97, 20.127], [4.918, 6.669, 17.967], [8.617, 4.753, 23.416], [1.685, 1.971, 16.132], [5.951, 9.999, 22.317], [0.875, 2.949, 20.263], [1.06, 1.49, 18.182], [6.989, 6.004, 17.568], [2.113, 1.258, 21.84], [4.837, 8.247, 22.034], [6.648, 3.526, 17.635], [7.327, 6.504, 23.796], [9.087, 4.748, 19.095], [0.708, 6.504, 22.325], [5.956, 6.499, 22.322], [3.372, 4.746, 23.43], [10.329, 3.171, 18.536], [0.161, 8.461, 15.0], [3.404, 10.253, 19.125], [4.32, 5.692, 16.257], [7.974, 2.287, 16.062], [4.618, 4.779, 18.761], [8.715, 10.153, 16.157], [8.007, 3.054, 11.809], [1.591, 10.409, 16.208], [8.86, 8.882, 14.951], [0.638, 0.399, 14.009], [10.349, 2.892, 16.502], [8.171, 5.938, 16.218], [8.394, 9.115, 13.341], [5.228, 5.154, 13.317], [0.473, 4.977, 14.417], [8.244, 4.53, 15.217], [3.802, 5.028, 12.237], [4.356, 6.074, 14.585], [2.69, 9.099, 14.18], [8.752, 1.919, 18.614], [1.027, 8.064, 18.147], [5.906, 1.008, 18.116], [7.927, 7.442, 15.374], [10.106, 9.934, 18.03], [7.399, 8.196, 11.516]]}, "structure_after_r2SCAN": {"cell_angstrom": [10.5, 10.5, 29.0], "elements": "Si O O Si O O O O O O O O O O Si O O O O Si O Si O Si O O O Si O O Si O Si Si O O O O O Si O O Si Si Si Si Si O O O O O O Si Si O O O Si Si Si Si O O O O O O Si Si O O O O Hf O O Hf Hf O O Hf O O O O O Hf Hf O O Hf Hf O O Hf O O O O O Hf O O O Hf Hf Hf O O Hf O O O Hf O O O O O O O O Hf O Hf Hf Hf Hf O O O O O O O O Hf Hf Hf Hf O O O Pm O O O O Ge O O Ge O O Pm O Ge Ge O O O O O Pm Pm", "tags": "1001111100110100100000001010110110011001000101000001100100111100111110012212212222211111122211212111212122211212122211221122112121112212122211111111111111111111111111", "positions_angstrom": [[5.567, 5.566, 9.758], [6.033, 1.217, 6.185], [3.886, 8.082, 8.501], [4.658, 8.852, 14.132], [1.256, 1.612, 11.903], [9.845, 7.626, 10.741], [10.31, 10.294, 9.715], [6.426, 4.253, 10.256], [4.447, 2.524, 7.911], [1.002, 2.716, 5.148], [3.013, 3.421, 12.047], [6.586, 0.941, 11.71], [8.086, 0.843, 7.871], [1.558, 8.103, 9.675], [3.244, 1.565, 8.441], [6.092, 9.52, 7.717], [0.493, 5.553, 12.194], [9.304, 9.105, 7.92], [6.905, 5.936, 5.913], [1.547, 9.244, 5.752], [5.449, 5.414, 8.164], [9.769, 4.477, 8.381], [0.288, 3.91, 7.28], [2.596, 6.413, 5.875], [7.526, 1.586, 14.08], [10.462, 9.365, 5.473], [6.199, 6.94, 10.192], [6.982, 0.121, 6.887], [5.067, 9.637, 15.478], [5.299, 7.37, 14.218], [2.14, 1.703, 5.763], [8.576, 5.484, 11.099], [1.642, 9.27, 14.607], [4.805, 9.402, 8.688], [7.857, 9.764, 5.819], [8.854, 3.5, 9.32], [0.829, 9.478, 11.841], [8.753, 5.523, 7.69], [1.642, 5.239, 5.277], [2.761, 1.961, 11.471], [5.622, 3.816, 6.012], [9.032, 7.354, 5.856], [8.516, 5.862, 6.126], [7.865, 1.558, 12.537], [4.952, 2.414, 6.361], [0.371, 0.404, 12.475], [9.152, 8.893, 6.284], [4.192, 6.049, 5.855], [2.104, 0.169, 5.211], [2.278, 7.878, 5.17], [9.487, 4.816, 5.265], [2.771, 1.995, 9.879], [7.863, 9.734, 10.073], [5.515, 5.344, 6.528], [2.284, 7.912, 8.252], [5.143, 9.715, 10.264], [2.138, 6.531, 7.43], [2.01, 1.713, 7.399], [8.824, 10.252, 8.939], [0.361, 8.902, 10.403], [10.152, 5.962, 10.916], [7.975, 4.022, 10.618], [3.814, 0.082, 8.279], [1.738, 9.137, 7.355], [0.142, 5.342, 9.491], [9.331, 0.804, 12.372], [4.098, 5.419, 10.529], [3.898, 0.912, 11.96], [5.239, 0.069, 11.636], [0.465, 4.179, 5.69], [3.65, 2.209, 5.413], [5.387, 9.42, 12.785], [8.052, 9.435, 23.565], [2.804, 2.424, 23.582], [8.018, 7.824, 19.481], [2.804, 9.428, 23.57], [5.248, 5.921, 23.631], [3.05, 7.784, 19.336], [6.677, 2.424, 22.091], [10.492, 2.428, 23.628], [8.052, 2.431, 23.558], [1.432, 9.429, 22.098], [10.493, 5.931, 23.622], [10.601, 5.584, 16.337], [6.782, 7.924, 17.828], [9.646, 7.146, 18.582], [1.997, 4.167, 18.086], [5.468, 2.287, 17.883], [7.769, 4.141, 19.083], [2.804, 5.931, 23.581], [5.248, 2.418, 23.626], [1.434, 2.43, 22.107], [3.346, 4.256, 19.577], [9.172, 9.512, 19.425], [10.817, 4.178, 21.813], [5.382, 9.304, 17.4], [2.84, 7.676, 21.619], [1.719, 9.414, 19.959], [6.738, 9.397, 20.038], [4.031, 1.773, 16.666], [8.089, 7.678, 21.614], [11.118, 5.876, 18.279], [10.815, 7.68, 21.807], [4.276, 7.616, 17.537], [2.843, 4.181, 21.626], [9.347, 7.679, 23.196], [4.096, 0.671, 23.204], [7.874, 0.546, 19.496], [3.143, 5.642, 13.597], [8.09, 4.186, 21.61], [2.854, 0.677, 19.572], [5.247, 9.421, 23.629], [1.753, 5.927, 20.002], [10.493, 9.429, 23.622], [9.343, 0.679, 23.193], [8.087, 0.679, 21.607], [4.14, 2.246, 19.469], [7.032, 5.943, 19.824], [10.816, 0.682, 21.809], [5.56, 0.672, 21.807], [4.236, 6.115, 19.506], [2.212, 2.858, 14.54], [5.566, 4.175, 21.816], [4.096, 7.671, 23.204], [6.969, 2.413, 19.925], [5.613, 6.124, 17.832], [9.344, 4.178, 23.196], [2.197, 1.504, 15.883], [6.678, 9.424, 22.096], [1.609, 2.426, 20.058], [1.661, 0.924, 18.003], [7.676, 5.43, 17.372], [2.84, 0.683, 21.619], [5.564, 7.672, 21.813], [7.314, 2.953, 17.383], [8.054, 5.93, 23.575], [9.764, 4.247, 18.867], [1.434, 5.929, 22.104], [6.683, 5.925, 22.101], [4.099, 4.172, 23.209], [10.968, 2.624, 18.382], [0.518, 8.108, 14.683], [4.069, 9.697, 18.926], [5.007, 5.294, 16.07], [8.639, 1.823, 15.924], [5.309, 4.207, 18.544], [9.259, 9.752, 16.092], [8.141, 2.992, 11.828], [2.021, 9.899, 16.042], [9.233, 8.502, 14.837], [0.952, 0.18, 14.011], [10.894, 2.377, 16.378], [8.821, 5.465, 16.005], [8.528, 8.855, 13.341], [5.461, 4.797, 13.105], [0.89, 4.582, 14.21], [9.004, 4.064, 14.992], [3.957, 4.835, 12.147], [4.758, 5.738, 14.445], [3.038, 8.841, 13.891], [9.369, 1.433, 18.456], [1.705, 7.543, 17.916], [6.501, 0.475, 17.907], [8.422, 6.992, 15.276], [10.799, 9.385, 17.848], [7.519, 8.114, 11.474]]}, "notes_on_the_results": {"known_limit": "Where our DFT code holds a lanthanide's 4f shell in the core, it uses pslibrary's PAW files with an added f projector. That projector was set by agreement with VASP, so a repeat in VASP isn't wholly independent. "}, "run_times": ["melt and quench of 2 cells with the learned potential PET-MAD, 64 runs (166 atoms): 2,229 to 7,440 s each on 4 vCPUs (AMD EPYC, Intel Xeon).", "r²SCAN relaxation in our DFT code, 127 runs (166 atoms): 146 to 2,264 s each on 16 vCPUs (AMD EPYC, Intel Xeon).", "HSE06 single point in our DFT code, 4 runs (166 atoms): 524 to 1,050 s each on 16 vCPUs (AMD EPYC, Intel Xeon)."]}